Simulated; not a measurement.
{"molecule": "MoO3", "what": "How molybdenum trioxide ionises, takes up an electron and breaks into ions, in the gas", "formula": "MoO3", "about": "Each species is calculated as one molecule in vacuum, in its lowest form found. Molecules are chosen to fill series, and some have never been made.", "series": ["The ions of MO3, in the gas", "The ions of MoOₙ, in the gas", "The ions of MoO₃₋ₙSₙ, in the gas", "Ions by the loss of O from MO3, in the gas", "Ions by the loss of O from MoOₙ, in the gas", "Ions by the loss of O from MoO₃₋ₙSₙ, in the gas"], "method": {"program": "PySCF 2.15.1, with density fitting. Our own code converges most of its orbitals, by direct minimisation, moves the atoms, and does some of its sums in a faster order.", "structures": "Relaxed in ωB97X-D3(BJ) and def2-TZVP (def2-SVP on C and H past 12 atoms), with core potentials beyond Kr, and with diffuse s and p functions for an anion. Differences of its forces gave the harmonic vibrations. Hirshfeld's charges and spins rest on spherical, spin-restricted Hartree–Fock atoms in their ground configurations, with fractional fillings.", "search": "A neutral's shapes, conformers and spins were searched with the learned potential OrbMol-v2, and then with DFT. Each ion was relaxed in its likely spins, first in def2-SVP, from the neutral's structure, from forms that the potential proposed and, with up to 8 atoms, from stretched and bent ones. It's the lowest form that any start reached, even if its bonds changed. Other isomers weren't searched for, and may lie lower.", "energies": "Differences of single points on those structures, with all electrons and scalar relativity (X2C), in x2c-TZVPPall with diffuse s, p and d functions (on H, x2c-TZVPall with a diffuse s). Each electronic state is the lowest found in ωB97X-D3(BJ), and the other methods start from it. Open shells are unrestricted, and so is a singlet where that was found to lower it. The main method is ωB97M-V, whose VV10 term is added after convergence, and B2GP-PLYP is a double hybrid. Each species has the spin that is lowest in ωB97M-V, unless all three other functionals put another lower. PBE0, and r²SCAN more so, tend to spread a hole or an extra electron too widely, which makes such ions too stable. An anion counts only if it holds its electron, in ωB97M-V and at its own structure, since the energy of one that doesn't depends on the basis.", "CCSD(T)": "On BHandHLYP's determinant of the same state, in x2c-QZVPPall with diffuse s to f functions (on H, x2c-TZVPPall with diffuse s and p). The empty orbitals are cut to the natural ones with fillings over about 10⁻⁴, and MP2 adds the rest. The valence is correlated, with the outer core of groups 1 to 12 and the filled d shell of groups 13 and 14. It isn't extrapolated to a complete basis.", "shared_terms": "Every method's value includes the same spin–orbit shift, from two-component X2C with Boettger's screening, in a split-valence basis, with 30% exact and 70% non-collinear Slater exchange, whose spin part is scaled where a transition metal's spin would otherwise change. In tests that scaling itself lowered a state by up to 0.14 eV (2% of an ionisation energy), and which states had it isn't recorded. The shift can also miss much of a degenerate level's lowering, which matters most in small radicals of heavy metals. Adiabatic values and thresholds are for 0 K, with the same unscaled zero-point energies. Vertical ones have none. An affinity is positive where the anion lies below the neutral.", "neutrals_whose_search_was_refined_in_PBE0-D3(BJ)_in_dft": ["MoO3", "MoO2"]}, "checks_against_measurements": ["On 24 measured vertical ionisation energies of transition metals' compounds (d⁰ and d¹⁰ halides and oxides, metallocenes and two carbonyls), ωB97M-V is off by a mean of 0.22 eV (2.3%), which passes the limit of 5% that was set beforehand, as do its trends. It had no case like this one, so this counts as unchecked.", "On 23 measured adiabatic ionisation energies of transition metals' compounds (small oxides, carbonyls, Cp compounds and three monofluorides), ωB97M-V is off by a mean of 0.22 eV (2.9%), which passes the limit of 5% that was set beforehand, as do its trends. Its mean signed error is -1.8%, and its largest is 0.68 eV. Its differences between related molecules are 16% off, and 37 of the 38 that are clearly not zero have the right sign. The other methods' mean errors are PBE0-D3(BJ) 2.4% on 23, r²SCAN-D4 2.7% on 23, B2GP-PLYP-D3(BJ) 7.1% on 23, CCSD(T) 1.7% on 14.", "On 36 measured adiabatic electron affinities of transition metals' compounds (mostly oxides and carbonyls, with only two halides), ωB97M-V is off by a mean of 0.20 eV (9.8%), which passes the limit of 12% that was set beforehand, as do its trends. Its mean signed error is -5.6%, and its largest is 0.82 eV. Its differences between related molecules are 32% off, and 71 of the 72 that are clearly not zero have the right sign. The other methods' mean errors are PBE0-D3(BJ) 9.5% on 36, r²SCAN-D4 10.7% on 36, B2GP-PLYP-D3(BJ) 18.5% on 36, CCSD(T) 4.9% on 30.", "On 14 measured vertical detachment energies (two thirds of them of metal halides' closed-shell anions), ωB97M-V is off by a mean of 0.13 eV (2.7%), but that is too few to judge. It gave no value for 1 more. Its mean signed error is -2.0%, and its largest is 0.22 eV. Its differences between related molecules are 17% off, and 5 of the 5 that are clearly not zero have the right sign. The other methods' mean errors are PBE0-D3(BJ) 11.1% on 14, r²SCAN-D4 15.0% on 14, B2GP-PLYP-D3(BJ) 5.4% on 14, CCSD(T) 1.2% on 14.", "On 16 measured thresholds of dissociative ionisation (of halomethanes, three hydrides and three carbonyls), ωB97M-V is off by a mean of 0.25 eV (2.1%), which passes the limit of 3% that was set beforehand, as do its trends. It had no case like this one, so this counts as unchecked.", "Vertical affinities and the other thresholds have no check of their own."], "check_of_the_search": "120 of these molecules, of up to 25 atoms, were drawn at random and calculated again from other starts, with twice the search. Of 63 main-group ones, 59 kept their ionisation energies and adiabatic affinity within 0.05 eV (about 0.5% of an ionisation energy), and in 1 a value changed by over 0.2 eV or only one search found the ion. Of 57 with a transition metal, 54 kept their ionisation energies and adiabatic affinity within 0.05 eV (about 0.5% of an ionisation energy), and in none a value changed by over 0.2 eV or only one search found the ion.", "check_in_a_second_code": "Psi4 1.11 repeated ωB97M-V's single points for 56 small molecules drawn at random, from its own first guess and with no search for the electronic state. Of 99 adiabatic ionisation energies and affinities, 88 agree within 0.02 eV (about 0.2% of an ionisation energy, or 1% of an affinity), and 9 differ by over 0.1 eV. In 8 of those Psi4's total energies are the higher, as they would be if it stopped in a higher state. The median difference is 0.3 meV. ", "doubts": ["Some of these results are doubtful; see the notes after them."], "ionisation": {"vertical_ionisation_energy": {"eV": {"ωB97M-V": 11.51, "PBE0-D3(BJ)": 11.37, "r²SCAN-D4": 11.27, "B2GP-PLYP-D3(BJ)": 12.0, "CCSD(T)": 11.51}, "agreement": "They agree on its sign, and span 0.73 eV (6% of ωB97M-V's).", "of_which_eV": {"spin–orbit": 0.0}}, "adiabatic_ionisation_energy": {"eV": {"ωB97M-V": 11.0, "PBE0-D3(BJ)": 10.93, "r²SCAN-D4": 10.89, "B2GP-PLYP-D3(BJ)": 11.19, "CCSD(T)": 11.08}, "agreement": "They agree on its sign, and span 0.30 eV (3% of ωB97M-V's).", "of_which_eV": {"zero-point": -0.02, "spin–orbit": 0.0}}, "the_ion's_relaxation_from_the_neutral's_structure_in_ωB97M-V_eV": -0.5, "the_orbital_that_is_emptied_in_ωB97M-V": {"percent_on": {"O 2p": 98}, "rms_radius_Å": 1.6, "without_that_electron_it_is_a": "doublet"}}, "attachment": {"vertical_electron_affinity": {"eV": {"ωB97M-V": 3.01, "PBE0-D3(BJ)": 2.95, "r²SCAN-D4": 2.84, "B2GP-PLYP-D3(BJ)": 2.65, "CCSD(T)": 2.85}, "agreement": "They agree on its sign, and span 0.36 eV (12% of ωB97M-V's).", "of_which_eV": {"spin–orbit": 0.0}}, "adiabatic_electron_affinity": {"eV": {"ωB97M-V": 3.24, "PBE0-D3(BJ)": 3.14, "r²SCAN-D4": 3.04, "B2GP-PLYP-D3(BJ)": 2.91, "CCSD(T)": 3.13}, "agreement": "They agree on its sign, and span 0.33 eV (10% of ωB97M-V's).", "of_which_eV": {"zero-point": 0.02, "spin–orbit": 0.0}}, "anion's_vertical_detachment_energy": {"eV": {"ωB97M-V": 3.43, "PBE0-D3(BJ)": 3.37, "r²SCAN-D4": 3.22, "B2GP-PLYP-D3(BJ)": 3.0, "CCSD(T)": 3.23}, "agreement": "They agree on its sign, and span 0.43 eV (13% of ωB97M-V's).", "of_which_eV": {"spin–orbit": 0.0}}, "the_ion's_relaxation_from_the_neutral's_structure_in_ωB97M-V_eV": -0.21, "the_extra_electron's_orbital_in_the_relaxed_anion_in_ωB97M-V": {"percent_on": {"Mo 4d": 52, "Mo 5s": 24, "O 2p": 17, "beyond the free atoms' filled and partly filled shells": 7}, "rms_radius_Å": 1.5, "without_that_electron_it_is_a": "singlet"}}, "breaking": {"a_threshold_is": "The least energy that an electron has to bring, for two parts at rest in their lowest forms. An ion can appear later than that, since no barrier or rate of breaking is calculated, and attachment happens only at the molecule's resonances, which aren't calculated either. A negative threshold means that the step gives out energy. To break a bond into neutrals or an ion pair, an electron usually has to excite the molecule first, which can take several eV more than the energy given. Only the breaks that are listed were calculated, and another, such as one within a ligand or the loss of H2 or HX, may need less.", "breaks": [{"parts": [{"species": "MoO2", "name": "molybdenum dioxide", "spins": {"MoO2": "triplet", "MoO2⁺": "doublet", "MoO2⁻": "quartet"}, "in_ωB97M-V_eV": {"adiabatic ionisation energy": 8.63, "adiabatic electron affinity": 2.09}}, {"species": "O", "name": "oxygen atom", "spins": {"O": "triplet", "O⁺": "quartet", "O⁻": "doublet"}, "in_ωB97M-V_eV": {"adiabatic ionisation energy": 13.79, "adiabatic electron affinity": 1.47}}], "thresholds": [{"bond dissociation energy at 0 K": "MoO3 → MoO2 + O", "eV": {"ωB97M-V": 5.7, "PBE0-D3(BJ)": 5.71, "r²SCAN-D4": 6.08, "B2GP-PLYP-D3(BJ)": 6.12, "CCSD(T)": 5.98}, "agreement": "They agree on its sign, and span 0.42 eV (7% of ωB97M-V's).", "of_which_eV": {"zero-point": -0.1, "spin–orbit": 0.0}}, {"dissociative ionisation": "e⁻ + MoO3 → MoO2⁺ + O + 2 e⁻", "eV": {"ωB97M-V": 14.33, "PBE0-D3(BJ)": 14.39, "r²SCAN-D4": 14.72, "B2GP-PLYP-D3(BJ)": 14.73, "CCSD(T)": 14.44}, "agreement": "They agree on its sign, and span 0.40 eV (3% of ωB97M-V's).", "of_which_eV": {"zero-point": -0.09, "spin–orbit": 0.0}, "dissociation_energy_of_MoO3⁺_into_these_in_ωB97M-V_eV": 3.33}, {"dissociative ionisation": "e⁻ + MoO3 → MoO2 + O⁺ + 2 e⁻", "eV": {"ωB97M-V": 19.49, "PBE0-D3(BJ)": 19.54, "r²SCAN-D4": 19.76, "B2GP-PLYP-D3(BJ)": 19.77, "CCSD(T)": 19.48}, "agreement": "They agree on its sign, and span 0.29 eV (1% of ωB97M-V's).", "of_which_eV": {"zero-point": -0.1, "spin–orbit": 0.0}, "dissociation_energy_of_MoO3⁺_into_these_in_ωB97M-V_eV": 8.49}, {"dissociative attachment": "e⁻ + MoO3 → MoO2⁻ + O", "eV": {"ωB97M-V": 3.61, "PBE0-D3(BJ)": 3.65, "r²SCAN-D4": 4.11, "B2GP-PLYP-D3(BJ)": 4.25, "CCSD(T)": 3.91}, "agreement": "They agree on its sign, and span 0.64 eV (18% of ωB97M-V's).", "of_which_eV": {"zero-point": -0.12, "spin–orbit": 0.0}, "dissociation_energy_of_MoO3⁻_into_these_in_ωB97M-V_eV": 6.86}, {"dissociative attachment": "e⁻ + MoO3 → MoO2 + O⁻", "eV": {"ωB97M-V": 4.23, "PBE0-D3(BJ)": 4.34, "r²SCAN-D4": 4.59, "B2GP-PLYP-D3(BJ)": 4.75, "CCSD(T)": 4.59}, "agreement": "They agree on its sign, and span 0.52 eV (12% of ωB97M-V's).", "of_which_eV": {"zero-point": -0.1, "spin–orbit": 0.0}, "dissociation_energy_of_MoO3⁻_into_these_in_ωB97M-V_eV": 7.48}, {"ion pair": "e⁻ + MoO3 → MoO2⁺ + O⁻ + e⁻", "eV": {"ωB97M-V": 12.86, "PBE0-D3(BJ)": 13.03, "r²SCAN-D4": 13.23, "B2GP-PLYP-D3(BJ)": 13.35, "CCSD(T)": 13.05}, "agreement": "They agree on its sign, and span 0.49 eV (4% of ωB97M-V's).", "of_which_eV": {"zero-point": -0.09, "spin–orbit": 0.0}}]}], "notes": ["In ωB97M-V the lowest dissociative ionisation here is e⁻ + MoO3 → MoO2⁺ + O + 2 e⁻, at 14.33 eV. It's the lowest in the other methods too.", "In ωB97M-V the lowest dissociative attachment here is e⁻ + MoO3 → MoO2⁻ + O, at 3.61 eV. It's the lowest in the other methods too."]}, "structures": [{"species": "MoO3", "spin": "singlet", "in_ωB97X-D3(BJ)": {"parts": [{"part": "Mo", "count": 1, "Hirshfeld_charge_e": 1.13}, {"part": "O", "count": 3, "distances_Å": {"Mo–O": 1.689}, "Hirshfeld_charge_e": -0.38}], "angles_degrees": {"O–Mo–O": [112]}, "zero_point_energy_eV": 0.25, "harmonic_wavenumbers_cm⁻¹": "235 344 346 1019 1020 1064", "atoms_Å": "Mo 0.000 0.000 0.000; O 0.468 0.522 -1.537; O 1.282 -0.710 0.839; O -1.347 -1.016 -0.067"}}, {"species": "MoO3⁺", "spin": "doublet", "⟨S²⟩_in_ωB97M-V": 0.77, "starts_relaxed": {"by the learned potential": 18, "by DFT": 7}, "in_ωB97X-D3(BJ)": {"parts": [{"part": "Mo", "count": 1, "Hirshfeld_charge_e": 1.39, "Hirshfeld_spin": -0.09}, {"part": "O", "count": 1, "distances_Å": {"Mo–O": 1.846}, "Hirshfeld_charge_e": -0.06, "Hirshfeld_spin": 0.93}, {"part": "O", "count": 2, "distances_Å": {"Mo–O": 1.642}, "Hirshfeld_charge_e": -0.17, "Hirshfeld_spin": 0.08}], "angles_degrees": {"O–Mo–O": [107]}, "zero_point_energy_eV": 0.233, "harmonic_wavenumbers_cm⁻¹": "222 231 381 726 1070 1131", "atoms_Å": "Mo 0.000 0.000 0.000; O 0.161 1.528 -1.023; O 0.940 0.224 1.327; O -1.555 -0.055 0.522"}}, {"species": "MoO3⁻", "spin": "doublet", "⟨S²⟩_in_ωB97M-V": 0.76, "starts_relaxed": {"by the learned potential": 18, "by DFT": 7}, "in_ωB97X-D3(BJ)": {"parts": [{"part": "Mo", "count": 1, "Hirshfeld_charge_e": 0.6, "Hirshfeld_spin": 0.97}, {"part": "O", "count": 3, "distances_Å": {"Mo–O": 1.73}, "Hirshfeld_charge_e": -0.53, "Hirshfeld_spin": 0.01}], "angles_degrees": {"O–Mo–O": [117]}, "zero_point_energy_eV": 0.226, "harmonic_wavenumbers_cm⁻¹": "142 317 321 942 942 974", "atoms_Å": "Mo 0.000 0.000 0.000; O 0.405 0.824 -1.466; O 1.311 -0.557 0.982; O -1.448 -0.947 0.001"}}], "notes_on_the_results": {"doubts": ["ωB97M-V is 0.36 eV from CCSD(T) for e⁻ + MoO3 → MoO2 + O⁻, so the main value is unsure.", "CCSD(T) is unsure, since its triples move it by 0.87 eV for e⁻ + MoO3 → MoO2⁻ + O (and over 0.6 eV for 2 more thresholds).", "In the reference determinant of B2GP-PLYP-D3(BJ), MoO2⁺ is a mixture of spins (⟨S²⟩ is 0.91, against 0.75 for a pure doublet), which makes B2GP-PLYP-D3(BJ) less sure.", "In the reference determinant of CCSD(T), MoO3⁺ at the neutral's structure is a mixture of spins (⟨S²⟩ is 0.93, against 0.75 for a pure doublet), which makes CCSD(T) and B2GP-PLYP-D3(BJ) less sure."]}, "run_times": ["ωB97X-D3(BJ) relaxations of a neutral species, with its vibrations, and its single points in four functionals and with spin–orbit coupling, and its ions at that structure, its Hartree–Fock orbitals and its dipole in small fields, in PySCF, 3 runs (1 to 4 atoms): 36 to 447 s each on 4 vCPUs (AMD EPYC).", "CCSD(T) in a quadruple-zeta basis, in PySCF, 9 runs (3 to 4 atoms): 78 to 720 s each on 8 vCPUs (AMD EPYC, Intel Xeon).", "search over the ions' shapes, conformers and spins, with the learned potential OrbMol-v2, 2 runs (3 to 4 atoms): 17 to 19 s each on 4 vCPUs (AMD EPYC).", "ωB97X-D3(BJ) relaxations of a cation, with its vibrations, and its single points in four functionals and with spin–orbit coupling, in PySCF, 3 runs (1 to 4 atoms): 7 to 308 s each on 4 vCPUs (AMD EPYC, Intel Xeon).", "ωB97X-D3(BJ) relaxations of an anion, with its vibrations, and its single points in four functionals and with spin–orbit coupling, in PySCF, 3 runs (1 to 4 atoms): 10 to 383 s each on 4 vCPUs (AMD EPYC).", "CCSD(T) in a quadruple-zeta basis, in PySCF, 3 runs (1 atoms): 5 to 10 s each on 4 vCPUs (AMD EPYC)."]}